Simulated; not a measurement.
{"formula": "PrY3S6", "space_group": "P2_1/m", "property": "surface energy and band edges", "of": {"face": "(3 0 -1)", "termination": "S, with 2 S at 0.19 Å beneath it as cut"}, "method": {"name": "r²SCAN on a slab, with HSE06 for the band edges that are marked so", "program": "our DFT code", "known_error": "In our tests on ten faces, ionisation energies were on average 0.4 eV off in HSE06 and 0.8 in r²SCAN, and up to 1.1 and 1.7 too low (MgO), and seven faces' affinities 0.3 and 0.4 eV off on average, and up to 0.9 and 1.2; the surface energy is untested."}, "notes": ["The band edges are the crystal's own, and leave out the face's states in the gap.", "The cut breaks 7.7 Y–S (2.71 to 2.93 Å) and 4.6 Pr–S (3.00 to 3.05 Å) bonds per nm², for the two new faces together.", "The band edges leave out the 4f levels of Pr, which may really lie in the gap and set the ionisation energy or the affinity.", "The slab is bare and stoichiometric. A learned potential (PET-OMat) chose its cut and starting positions, from which r²SCAN relaxed it, with its middle held. A reconstruction may have been missed.", "The remaining notes are on the crystal's structure and ground state.", "Pr is calculated as trivalent, with its 4f electrons held in the core, so their moment and levels are left out. Its PAW file is pslibrary's, regenerated with an added f projector that was set by agreement with VASP.", "The gap in r²SCAN is typically 20 to 30% too narrow, by our tests."], "caution": "Some of these results are doubtful; see the notes after them.", "structure": {"cell": {"a": 11.099, "b": 4.003, "c": 11.377, "beta": 108.72}, "sites": [["Pr", "2e", 0.0493, 0.25, 0.1947], ["Y", "2e", 0.1616, 0.25, 0.5867], ["Y", "2e", 0.441, 0.25, 0.3325], ["Y", "2e", 0.6803, 0.25, 0.0023], ["S", "2e", 0.118, 0.25, 0.963], ["S", "2e", 0.3951, 0.25, 0.5586], ["S", "2e", 0.4774, 0.25, 0.1114], ["S", "2e", 0.7349, 0.25, 0.7723], ["S", "2e", 0.8038, 0.25, 0.2515], ["S", "2e", 0.9181, 0.25, 0.5937]], "relaxed_in": "r²SCAN", "starting_structure": "a calculated one from the Materials Project", "slab": {"atoms": 100, "thickness_A": 18.5, "surface_cell": {"a": 4.0, "b": 32.32, "gamma": 90.0}}}, "values": {"surface_energy_J_per_m2": 0.67, "ionisation_energy_eV": 6.31, "electron_affinity_eV": 4.95, "ionisation_energy_hse06_eV": 6.68, "electron_affinity_hse06_eV": 4.83, "gap_at_face_eV": 0.67, "filled_surface_states_above_valence_top_eV": 0.5, "empty_surface_states_below_conduction_bottom_eV": 0.19, "tensile_surface_stress_averaged_over_directions_N_per_m": 1.1, "outer_atoms_move_out_from_slab_middle_A": {"S": -0.14}}, "ground_state": {"method": "r²SCAN", "program": "our DFT code", "energy_above_hull_meV_per_atom": 0, "magnetic_order_without_4f_moments": "none"}, "notes_on_the_results": {"notes": ["The surface stress isn't converged with thickness: a thinner slab gives 1.4 N/m."]}, "run_times": {"this_property": ["The learned potential PET-OMat, first guess at the structure, which DFT may not use (20 atoms): 10 s on 4 vCPUs (AMD EPYC).", "The learned potential PET-OMat, screening and relaxations of candidate slabs, 3 runs (at most 128 atoms): from 36 s (1 face) to 6.0 min (13 faces) on 16 vCPUs, summing to 8.2 min.", "Our DFT code, r²SCAN relaxation in a fixed cell, 6 runs (cell with vacuum): from 14 s (20 atoms, 8 k-points, 5 steps) to 1.9 min (100 atoms, 4 k-points, 7 steps) on 16 vCPUs (AMD EPYC), summing to 4.0 min.", "Our DFT code, r²SCAN single point, 7 runs: from 9 s (20 atoms, 70 k-points) to 62 s (100 atoms, 7 k-points, cell with vacuum) on 16 vCPUs (AMD EPYC), summing to 2.6 min.", "Our DFT code, r²SCAN single point, 7 runs (20 atoms): from 14 s (6 k-points, cell with vacuum) to 30 s (10 k-points, cell with vacuum) on 4 vCPUs (AMD EPYC), summing to 2.2 min.", "Our DFT code, r²SCAN single point with band energies, 3 runs (cell with vacuum): from 28 s (40 atoms, 10 k-points, bands at 21 k-points) to 2.4 min (100 atoms, 7 k-points, bands at 15 k-points) on 16 vCPUs (AMD EPYC), summing to 3.6 min.", "Our DFT code, r²SCAN single point with band energies, 2 runs (20 atoms, bands at 1 k-point): 16 s (18 k-points) and 21 s (36 k-points) on 4 vCPUs (AMD EPYC).", "Our DFT code, HSE06 single point, 2 runs: 11 min (20 atoms, 36 k-points) and 20 min (60 atoms, 4 k-points, cell with vacuum) on 32 vCPUs (AMD EPYC).", "Our DFT code, HSE06 single point, 2 runs (20 atoms, 6 k-points, cell with vacuum): 1.9 to 2.5 min each on 16 vCPUs (AMD EPYC).", "Together these used 23 vCPU-hours.", "These runs were for 3 cuts of its faces together."]}}